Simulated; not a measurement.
{"formula": "C11H13BrO2Se", "space_group": "Cc", "property": "effective masses", "method": {"name": "r²SCAN+rVV10 without spin–orbit coupling or phonons, as the bare bands' conductivity masses, averaged over each edge's carriers at 300 K", "program": "The DFT code and BoltzTraP2 26.3.1"}, "notes": ["A carrier's mass is the harmonic mean over directions.", "The distance to the next band is the least at one k-point, among the states within 0.1 eV of the edge.", "A density-of-states mass gives the effective density of states at 300 K, and can lie under the conductivity mass where a band isn't parabolic.", "Values are capped at 50 mₑ. A heavier mass is only rough, and the interpolation's noise can make it far too light.", "Coordinates of k are in the reciprocal axes of the conventional cell.", "The remaining notes are on the crystal's structure and ground state.", "In a crystal of molecules, the gap in r²SCAN+rVV10 was typically 35 to 45% narrower than by G₀W₀ in our tests."], "caution": "Some of these results are doubtful; see the notes after them.", "structure": {"cell": {"a": 9.213, "b": 16.884, "c": 8.385, "beta": 118.94}, "sites": [["C", "4a", 0, 0.0603, 0], ["C", "4a", 0.0155, 0.4115, 0.7453], ["C", "4a", 0.0802, 0.3866, 0.6346], ["C", "4a", 0.1388, 0.4208, 0.9439], ["C", "4a", 0.2451, 0.0793, 0.9788], ["C", "4a", 0.2556, 0.2807, 0.0236], ["C", "4a", 0.2724, 0.1316, 0.5729], ["C", "4a", 0.2852, 0.3654, 0.992], ["C", "4a", 0.3142, 0.1028, 0.8681], ["C", "4a", 0.3464, 0.0721, 0.166], ["C", "4a", 0.4824, 0.1201, 0.9464], ["H", "4a", 0.0349, 0.3592, 0.3631], ["H", "4a", 0.0265, 0.113, 0.0856], ["H", "4a", 0.039, 0.007, 0.0839], ["H", "4a", 0.084, 0.4082, 0.0314], ["H", "4a", 0.1396, 0.2566, 0.9162], ["H", "4a", 0.169, 0.1308, 0.4347], ["H", "4a", 0.183, 0.4821, 0.9721], ["H", "4a", 0.294, 0.0539, 0.2512], ["H", "4a", 0.3268, 0.1908, 0.6067], ["H", "4a", 0.3592, 0.2421, 0.0499], ["H", "4a", 0.366, 0.0886, 0.5845], ["H", "4a", 0.4011, 0.3875, 0.1031], ["H", "4a", 0.3678, 0.4426, 0.4045], ["O", "4a", 0.0789, 0.0667, 0.89], ["O", "4a", 0.2052, 0.1097, 0.6878], ["Se", "4a", 0.3114, 0.363, 0.7696], ["Br", "4a", 0.2357, 0.2711, 0.2498]], "relaxed_in": "r²SCAN+rVV10", "starting_structure": "a measured one from the Crystallography Open Database"}, "values": {"electron_mass_mₑ": 2.3, "electron_masses_by_direction_mₑ": {"along c": 0.84, "normal to the bc plane": 11, "along b": "over 50"}, "electron_density_of_states_mass_mₑ": 5.6, "effective_density_of_conduction_states_at_300_K_per_cm3": 3.3e+20, "conduction_bottom_at": "zone-boundary point k = (0.5, 0.5, −0.5)", "distance_to_the_next_conduction_band_eV": 0.0, "hole_mass_mₑ": 6.4, "hole_masses_by_direction_mₑ": {"at 14° from the normal to the bc plane": 3.3, "along b": 11, "at 14° from c": 14}, "hole_density_of_states_mass_mₑ": 5.4, "effective_density_of_valence_states_at_300_K_per_cm3": 3.2e+20, "valence_top_at": "zone-boundary point k = (0, 1, 0)", "distance_to_the_next_valence_band_eV": 0.0}, "ground_state": {"method": "r²SCAN+rVV10", "program": "dft", "energy_above_hull_meV_per_atom": 211, "magnetic_order": "none"}, "notes_on_the_results": {"notes": ["Electrons, whose edge lies at the zone-boundary point k = (0.5, 0.5, −0.5): 0.84 mₑ along c, 10.9 normal to the bc plane and 670 along b, with a harmonic mean of 2.34. Their density-of-states mass, with all bands and valleys, is 5.56 mₑ. At the edge's own wavevector, the next band lies 0.09 eV higher. Among the states within 0.1 eV of the edge, that vertical distance falls to zero.", "The remaining notes are on the crystal's structure and ground state.", "Its volume ends 6% smaller than in the measured structure from which it began. The calculation leaves out thermal and zero-point expansion."], "on_the_method": {"known_error": "We have no test on crystals of molecules or on bands as narrow as its holes', whose masses depend strongly on the functional, and whose real carriers often hop as small polarons."}}, "run_times": {"this_property": ["r²SCAN+rVV10 single point with band energies, 6 runs (56 atoms, 16 k-points): from 7 s (bands at 1 k-point) to 2.8 min (bands at 320 k-points) on 16 vCPUs, summing to 8.0 min.", "BoltzTraP2, band interpolation and Boltzmann transport (56 atoms, 4 bands, 483 irreducible k-points): 3 s on 4 vCPUs (Intel Xeon).", "Together these used 2.1 vCPU-hours."]}}